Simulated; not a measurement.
{"material": "amorphous Lu₀.₈Hf₀.₂O₁.₆ on GaN", "family": "amorphous insulators on GaN and silicon carbide", "design": {"channel": "GaN", "host": "Lu", "guest": "Hf", "share": 0.2, "nitrogen": 0}, "what": "one cell of amorphous Lu₀.₈Hf₀.₂O₁.₆", "formula": "Hf8Lu32O64", "method": "Quenched from the melt with the learned potential PET-MAD, which also gave the vibrations, and relaxed with its cell in r²SCAN (our DFT code). The gap with vibrations is from one snapshot, so its difference from the gap at rest is noisy. A gap is at Γ. It passes over one filled level for every 20 anions, and up to as many empty ones that are spread over fewer than ten atoms. The optical permittivity is from r²SCAN in VASP.", "check_against_measurements": {"summary": "Barriers for holes were compared with 18 photoemission values from three groups, mostly of simple oxides on GaN. A change of insulator within one group's values was 0.63 eV off, against 1.03 eV for predicting no change, but among the metal oxides alone it was hardly better than predicting no change. Barriers for electrons failed the same check (1.6 eV off, no better than no change), and oxynitrides, the interface's own dipole and the other properties are unchecked.", "properties": {"barrier for holes": {"bar": "missed, with an error in a change of 0.63 eV, where 0.5 was allowed and predicting no change gives 1.03", "least_change_taken_as_resolved": "0.65 eV"}}, "failed": {"barrier for electrons": "an error in a change of 1.63 eV, against a bar of 0.50 and 1.60 for predicting no change"}}, "caveats": ["The hybrid's gaps of these glasses can miss those of real films by about 2 eV either way. Silica's is 9.9 eV against a measured 8.9 (Afanas'ev and Stesmans, 2000), and MgO's barriers on GaN are 2.3 eV for holes and 0.1 for electrons, against a measured 1.2 and 2.8 (Supardan and colleagues, 2019)."], "caution": "Some of these results are doubtful; see the notes after them.", "quench_ps": 13.8, "partly_crystallised": true, "density_g_cm3": 9.235, "optical_permittivity_zz": 3.767, "gap_ev": {"r2scan": 3.855, "hse06": 4.987, "dielectric_dependent_pbe0": 5.867, "dielectric_dependent_pbe0_with_vibrations": 5.616}, "cations": {"Hf": {"anions_around": 6.0, "median_bond_angstrom": 2.085}, "Lu": {"anions_around": 6.125, "median_bond_angstrom": 2.226}}, "largest_force_left_ev_angstrom": 0.061, "structure_from_learned_potential": {"lattice_angstrom": [[11.316, 0.0, 0.0], [0.0, 11.316, 0.0], [0.0, 0.0, 11.316]], "sites_fractional": [["O", 0.2043, 0.8257, 0.8591], ["O", 0.703, 0.8465, 0.2184], ["O", 0.7815, 0.1109, 0.2024], ["O", 0.8301, 0.7818, 0.6411], ["O", 0.4237, 0.8365, 0.1688], ["O", 0.426, 0.4414, 0.4806], ["Lu", 0.5002, 0.6545, 0.7628], ["Lu", 0.2139, 0.6376, 0.8173], ["Lu", 0.2438, 0.7513, 0.2848], ["O", 0.0838, 0.4134, 0.1222], ["Lu", 0.3668, 0.1511, 0.6448], ["O", 0.1921, 0.9337, 0.3039], ["O", 0.8177, 0.5376, 0.8282], ["Lu", 0.9112, 0.3813, 0.5702], ["Lu", 0.0666, 0.4361, 0.3061], ["O", 0.3978, 0.7005, 0.9213], ["Lu", 0.5225, 0.9165, 0.5301], ["Lu", 0.063, 0.5981, 0.0697], ["O", 0.5771, 0.627, 0.105], ["O", 0.9122, 0.9852, 0.3525], ["Hf", 0.7187, 0.9942, 0.3227], ["Lu", 0.8872, 0.1959, 0.3398], ["Lu", 0.2776, 0.3079, 0.1568], ["O", 0.038, 0.6161, 0.8878], ["O", 0.895, 0.8068, 0.8553], ["O", 0.0804, 0.9676, 0.5612], ["Lu", 0.3875, 0.5812, 0.0739], ["O", 0.2414, 0.3842, 0.3226], ["O", 0.0597, 0.1827, 0.2395], ["O", 0.0856, 0.0574, 0.8214], ["Hf", 0.5566, 0.729, 0.2486], ["O", 0.539, 0.2056, 0.5804], ["O", 0.251, 0.5095, 0.9469], ["O", 0.8842, 0.3877, 0.3459], ["Lu", 0.0359, 0.2382, 0.0489], ["O", 0.5899, 0.5874, 0.5977], ["Hf", 0.3145, 0.8357, 0.0052], ["O", 0.0871, 0.7083, 0.6734], ["O", 0.4182, 0.1961, 0.2065], ["Hf", 0.9262, 0.6585, 0.7533], ["O", 0.7096, 0.9624, 0.9223], ["O", 0.3415, 0.3411, 0.6719], ["O", 0.9505, 0.2861, 0.7347], ["Lu", 0.2535, 0.8604, 0.6457], ["Lu", 0.049, 0.9844, 0.1953], ["Lu", 0.7226, 0.6061, 0.9767], ["Hf", 0.0224, 0.1328, 0.6738], ["O", 0.7158, 0.1485, 0.4275], ["O", 0.2404, 0.7222, 0.4728], ["O", 0.727, 0.9019, 0.4786], ["Lu", 0.0344, 0.9042, 0.9344], ["O", 0.8651, 0.0179, 0.671], ["Lu", 0.7838, 0.1062, 0.0142], ["Lu", 0.7919, 0.349, 0.84], ["O", 0.5906, 0.1262, 0.0473], ["O", 0.3385, 0.2063, 0.4461], ["O", 0.0785, 0.6222, 0.2891], ["O", 0.9263, 0.7552, 0.4292], ["O", 0.6916, 0.1889, 0.8233], ["O", 0.6581, 0.7331, 0.8326], ["O", 0.4344, 0.7897, 0.6355], ["O", 0.6144, 0.9818, 0.6916], ["Lu", 0.5677, 0.3043, 0.0972], ["Hf", 0.744, 0.8768, 0.7777], ["O", 0.1898, 0.9646, 0.0494], ["O", 0.5479, 0.7578, 0.427], ["O", 0.4113, 0.1938, 0.8409], ["Lu", 0.8729, 0.7418, 0.2421], ["O", 0.2306, 0.6993, 0.0986], ["Hf", 0.9096, 0.9093, 0.5228], ["Lu", 0.5425, 0.4021, 0.6357], ["O", 0.4013, 0.6338, 0.2809], ["Lu", 0.5255, 0.2184, 0.383], ["O", 0.72, 0.6271, 0.3212], ["O", 0.1007, 0.4467, 0.504], ["O", 0.3421, 0.983, 0.5205], ["O", 0.3316, 0.9991, 0.7468], ["Lu", 0.2597, 0.0802, 0.9002], ["O", 0.8961, 0.57, 0.5869], ["O", 0.8711, 0.2713, 0.9873], ["Lu", 0.3558, 0.3747, 0.8619], ["O", 0.8629, 0.5992, 0.1164], ["Lu", 0.202, 0.0662, 0.4369], ["O", 0.4136, 0.9813, 0.9774], ["O", 0.541, 0.0202, 0.3361], ["O", 0.1729, 0.1919, 0.5954], ["O", 0.9369, 0.195, 0.5186], ["O", 0.6966, 0.4264, 0.0352], ["Lu", 0.7195, 0.154, 0.6258], ["Lu", 0.067, 0.6408, 0.499], ["Lu", 0.5492, 0.0654, 0.8628], ["Lu", 0.7324, 0.677, 0.5077], ["O", 0.9976, 0.8144, 0.1201], ["Hf", 0.2695, 0.3609, 0.5038], ["O", 0.7338, 0.3492, 0.6349], ["O", 0.4121, 0.3953, 0.062], ["O", 0.9657, 0.0523, 0.0356], ["O", 0.332, 0.5894, 0.682], ["Lu", 0.4712, 0.0267, 0.1548], ["Lu", 0.7527, 0.4682, 0.2258], ["O", 0.5188, 0.4645, 0.8156], ["Lu", 0.413, 0.634, 0.5015], ["O", 0.2149, 0.2412, 0.9884], ["O", 0.6191, 0.3433, 0.2702]]}, "structure_after_r2scan": {"lattice_angstrom": [[11.037, -0.11, 0.084], [-0.11, 11.651, 0.087], [0.084, 0.087, 11.26]], "sites_fractional": [["O", 0.2043, 0.8249, 0.8558], ["O", 0.7118, 0.8404, 0.2239], ["O", 0.7976, 0.1029, 0.2021], ["O", 0.8258, 0.7824, 0.6409], ["O", 0.4242, 0.8327, 0.1688], ["O", 0.4221, 0.448, 0.4827], ["Lu", 0.5024, 0.6493, 0.7613], ["Lu", 0.2149, 0.6404, 0.8125], ["Lu", 0.2459, 0.7601, 0.2786], ["O", 0.0812, 0.4084, 0.1268], ["Lu", 0.3669, 0.1571, 0.6453], ["O", 0.2002, 0.9402, 0.2989], ["O", 0.8122, 0.5363, 0.8229], ["Lu", 0.914, 0.3859, 0.5794], ["Lu", 0.0639, 0.4474, 0.3083], ["O", 0.3955, 0.6945, 0.9191], ["Lu", 0.5251, 0.9126, 0.5327], ["Lu", 0.073, 0.5799, 0.0565], ["O", 0.5772, 0.6272, 0.1046], ["O", 0.9225, 0.9967, 0.3638], ["Hf", 0.7263, 0.9869, 0.3201], ["Lu", 0.8883, 0.1971, 0.344], ["Lu", 0.2679, 0.294, 0.1698], ["O", 0.0333, 0.6125, 0.8804], ["O", 0.8964, 0.8054, 0.8534], ["O", 0.0875, 0.9698, 0.563], ["Lu", 0.3863, 0.5764, 0.0791], ["O", 0.2384, 0.3876, 0.3234], ["O", 0.074, 0.1825, 0.2377], ["O", 0.0919, 0.0537, 0.8157], ["Hf", 0.5597, 0.7271, 0.2478], ["O", 0.5416, 0.2121, 0.5789], ["O", 0.2395, 0.5119, 0.9487], ["O", 0.8816, 0.3846, 0.3433], ["Lu", 0.031, 0.2422, 0.0501], ["O", 0.5905, 0.5878, 0.5972], ["Hf", 0.3185, 0.8303, 1.0], ["O", 0.0872, 0.7142, 0.6701], ["O", 0.4119, 0.1861, 0.2076], ["Hf", 0.9211, 0.6613, 0.7494], ["O", 0.7102, 0.9625, 0.9219], ["O", 0.3375, 0.3392, 0.6747], ["O", 0.955, 0.2872, 0.7429], ["Lu", 0.2504, 0.8742, 0.6544], ["Lu", 0.049, 0.9914, 0.1954], ["Lu", 0.7248, 0.6048, 0.9756], ["Hf", 0.02, 0.1365, 0.6778], ["O", 0.7154, 0.1402, 0.4257], ["O", 0.2411, 0.7271, 0.4654], ["O", 0.7289, 0.9009, 0.4783], ["Lu", 0.0328, 0.9046, 0.9371], ["O", 0.8671, 0.0171, 0.6704], ["Lu", 0.784, 0.1042, 0.0116], ["Lu", 0.784, 0.3513, 0.8454], ["O", 0.5903, 0.1232, 0.0511], ["O", 0.3405, 0.2124, 0.4441], ["O", 0.0691, 0.6274, 0.2852], ["O", 0.9302, 0.7616, 0.4281], ["O", 0.6969, 0.1862, 0.8242], ["O", 0.6571, 0.7332, 0.8358], ["O", 0.4296, 0.7889, 0.6407], ["O", 0.6162, 0.9829, 0.6903], ["Lu", 0.5611, 0.2993, 0.0905], ["Hf", 0.7428, 0.8767, 0.7797], ["O", 0.1946, 0.9576, 0.0485], ["O", 0.5488, 0.7563, 0.4269], ["O", 0.415, 0.1994, 0.848], ["Lu", 0.8852, 0.7298, 0.2397], ["O", 0.2271, 0.698, 0.0961], ["Hf", 0.9141, 0.9092, 0.5254], ["Lu", 0.5395, 0.4054, 0.6357], ["O", 0.3983, 0.6341, 0.2793], ["Lu", 0.5308, 0.2048, 0.3796], ["O", 0.7192, 0.6205, 0.3192], ["O", 0.1004, 0.4529, 0.506], ["O", 0.3488, 0.9913, 0.523], ["O", 0.3411, 0.0074, 0.7522], ["Lu", 0.2606, 0.0816, 0.9081], ["O", 0.8939, 0.5732, 0.5838], ["O", 0.8601, 0.2737, 0.9959], ["Lu", 0.3446, 0.3728, 0.8664], ["O", 0.868, 0.5927, 0.1113], ["Lu", 0.2068, 0.0665, 0.4336], ["O", 0.4187, 0.9747, 0.9756], ["O", 0.5445, 0.014, 0.3315], ["O", 0.1695, 0.1933, 0.5896], ["O", 0.9233, 0.2048, 0.5286], ["O", 0.6901, 0.4289, 0.0313], ["Lu", 0.7245, 0.1584, 0.6243], ["Lu", 0.0673, 0.6449, 0.4978], ["Lu", 0.5476, 0.065, 0.8581], ["Lu", 0.7318, 0.6805, 0.5032], ["O", 0.9881, 0.8316, 0.1211], ["Hf", 0.2676, 0.3611, 0.5036], ["O", 0.7328, 0.351, 0.6416], ["O", 0.4019, 0.3936, 0.0701], ["O", 0.9746, 0.0601, 0.0289], ["O", 0.3306, 0.5821, 0.6794], ["Lu", 0.4642, 0.0217, 0.1562], ["Lu", 0.7497, 0.4651, 0.2236], ["O", 0.5148, 0.4637, 0.8171], ["Lu", 0.4076, 0.6345, 0.5005], ["O", 0.2129, 0.2434, 0.9858], ["O", 0.6192, 0.3317, 0.2632]]}, "notes_on_the_results": {"known_limit": "Against 12 measured cases on GaN and SiC, ten of this method's conduction edges were within about 0.8 eV, as often high as low. MgO's was about 3 eV too low, and that of an oxide of Al and Ti 1.5 eV too high. So a change in the barrier for electrons between insulators was no better than predicting none. "}, "run_times": ["r²SCAN and HSE06 on the channel's crystal in our DFT code (4 atoms): 11 s on 16 vCPUs (Intel Xeon).", "melt, quench and vibrations of the glass with PET-MAD, 6 runs (104 atoms): 2,492 to 2,646 s each on 4 vCPUs (AMD EPYC).", "r²SCAN relaxation of the glass in our DFT code, 6 runs (104 atoms): 141 to 782 s each on 16 vCPUs (AMD EPYC, Intel Xeon).", "levels of the glass in our DFT code, once with HSE06 and twice with dielectric-dependent PBE0, 6 runs (104 atoms): 577 to 1,160 s each on 16 vCPUs (AMD EPYC, Intel Xeon).", "melt and quench of the insulator on the channel with PET-MAD, 10 runs (281 atoms): 1,081 to 1,818 s each on 16 vCPUs (AMD EPYC).", "r²SCAN relaxation of the stack in our DFT code, 10 runs (371 atoms): 365 to 853 s each on 16 vCPUs (AMD EPYC, Intel Xeon)."]}